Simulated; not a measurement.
{"material": "amorphous Ge₄₂P₈Se₃₁Te₁₉", "nominal_atomic_percent": {"Ge": 42.0, "P": 8.0, "Se": 31.0, "Te": 19.0}, "how_its_cells_were_made": "A learned potential (a NEP) cooled 6 melts of about 100 atoms (starting temperature 1200 K) at 0.7 K/ps, under 0.3 GPa, and another, PET-MAD, annealed them. VASP, in r²SCAN+rVV10 without spin, then relaxed each glass's atoms and volume at 0 K. The melts were cooled under a load, which was chosen to bring six trial glasses near their measured densities. So fast a quench leaves more disorder than a real glass has, and the composition may really crystallise or unmix.", "cell": "Number 5 of 6. One cell's values scatter about the glass's.", "atoms_in_the_cell": {"Ge": 42, "P": 8, "Se": 31, "Te": 19}, "structure": {"method": "A learned potential's quench, last relaxed in r²SCAN+rVV10 by our DFT code.", "cubic_cell_side_angstrom": 14.078, "positions_angstrom": {"Ge": [[9.78, 1.23, 10.43], [3.69, 9.23, 13.85], [7.5, 1.8, 1.63], [13.29, 6.91, 5.35], [11.92, 13.21, 3.43], [8.81, 7.96, 10.76], [5.54, 4.12, 10.94], [4.51, 3.79, 1.62], [7.47, 5.02, 13.84], [12.34, 8.47, 9.48], [0.14, 10.43, 13.57], [8.76, 6.41, 7.43], [12.92, 8.73, 12.05], [1.12, 7.5, 1.87], [4.18, 13.09, 10.06], [8.67, 9.93, 7.26], [1.66, 13.39, 10.48], [2.69, 11.09, 2.99], [4.17, 7.43, 11.98], [13.67, 8.5, 7.34], [8.72, 11.8, 3.85], [0.97, 1.72, 3.18], [12.98, 12.77, 8.59], [4.07, 0.54, 4.19], [13.27, 1.85, 10.46], [6.83, 10.02, 11.69], [8.5, 8.21, 4.11], [11.18, 3.0, 3.53], [4.78, 2.21, 8.3], [1.99, 9.79, 5.04], [7.77, 13.75, 10.5], [1.99, 5.66, 6.84], [10.2, 13.7, 6.99], [13.39, 12.89, 13.79], [11.21, 1.99, 13.87], [1.06, 6.24, 11.96], [13.26, 4.4, 3.06], [10.76, 11.23, 11.83], [5.94, 1.85, 5.35], [7.72, 8.29, 0.19], [2.61, 4.82, 9.08], [8.01, 4.68, 3.43]], "P": [[11.13, 13.71, 13.68], [10.34, 13.71, 1.7], [1.26, 7.61, 4.35], [9.87, 1.81, 1.79], [6.31, 3.05, 3.23], [3.04, 6.38, 4.84], [8.66, 12.26, 1.52], [1.75, 7.79, 7.96]], "Se": [[13.78, 9.61, 1.68], [1.9, 8.33, 11.3], [6.81, 13.64, 1.33], [6.86, 2.97, 9.1], [10.28, 3.03, 11.95], [10.1, 8.02, 5.94], [4.2, 3.38, 6.34], [7.31, 8.22, 8.45], [4.55, 6.1, 9.58], [9.42, 8.5, 1.99], [0.4, 5.11, 9.97], [6.01, 6.54, 0.81], [2.37, 11.3, 13.48], [10.59, 8.94, 12.76], [0.68, 0.67, 8.7], [11.73, 13.89, 10.8], [0.33, 11.45, 10.18], [1.87, 0.61, 5.14], [6.76, 2.73, 13.62], [8.38, 12.01, 12.09], [5.62, 0.21, 11.53], [9.52, 3.85, 5.07], [13.09, 6.59, 13.09], [3.22, 2.73, 10.08], [9.31, 4.89, 1.38], [4.38, 13.98, 7.84], [12.05, 6.6, 3.33], [7.86, 5.59, 11.56], [3.3, 9.08, 6.93], [6.87, 6.49, 4.42], [7.11, 10.12, 4.53]], "Te": [[0.14, 13.2, 2.21], [4.72, 12.13, 4.42], [3.69, 8.62, 2.37], [12.37, 1.13, 5.04], [13.76, 4.54, 6.32], [8.57, 0.11, 4.8], [3.47, 1.22, 1.66], [2.49, 4.46, 3.34], [7.81, 12.75, 8.15], [3.03, 5.25, 13.23], [0.85, 0.71, 12.6], [6.03, 10.48, 0.19], [10.72, 10.5, 9.14], [10.41, 2.13, 8.11], [4.83, 10.59, 10.0], [11.12, 10.94, 4.43], [13.98, 10.86, 6.27], [10.82, 6.34, 9.4], [13.28, 3.36, 0.42]]}}, "density": {"method": "The volume that VASP's r²SCAN+rVV10 gave after the learned potential's quench.", "known_error": "It was about 4% under the measured density in 32 chalcogenide glasses and films.", "g_per_cm3": 4.86}, "thermal_conductivity": {"method": "Calculated by the harmonic theory of Allen and Feldman, in r²SCAN+rVV10 without spin, by our plane-wave PAW DFT code. That relaxed the cell's atoms again at its volume, to 0.003 eV/Å, and found its force constants by perturbation theory, at 300 eV and Γ. They were interpolated to 4×4×4 wavevectors. The long-ranged forces of the Born charges are left out in this cell, where the filled and empty levels at that k-point, which may be a defect's, lie within 0.5 eV, and the levels there are smeared by 0.05 eV. A mode's diffusivity sums its couplings to the others by the heat flux, and we gave that sum's delta function a Gaussian's standard deviation of 0.39 meV, which is four spacings of the lower half of the modes. The modes have Bose–Einstein statistics, and the structure is frozen at every temperature. Anharmonicity, the long free paths of sound waves, any electrons' heat and a film's interfaces are left out.", "known_error": "It usually reads low, and it failed its check on changes. For about 35 chalcogenide glasses and films at room temperature, it gave a median of about 0.75 of the measured value, and 0.6 to 1.15 for eight in ten. Most bulk selenides read about 0.7, as did Ge₂Sb₂Te₅, the best-measured film, while one laboratory's films and two Te-rich glasses mostly read high. It followed the changes among bulk Ge–Ga–Se glasses, but among like tellurides it did worse than assuming none. Other temperatures are unchecked, and many such glasses soften or crystallise below 600 K.", "at_300_k_w_per_m_k": 0.169, "along_x_y_and_z_at_300_k_w_per_m_k": [0.173, 0.163, 0.171], "by_temperature_w_per_m_k": {"100 K": 0.153, "150 K": 0.162, "200 K": 0.166, "250 K": 0.168, "300 K": 0.169, "400 K": 0.17, "500 K": 0.17, "600 K": 0.171}}, "run_times": ["r²SCAN+rVV10 relaxation, perturbation theory and Allen–Feldman sums in our DFT code (100 atoms): 887 s on 16 vCPUs (AMD EPYC)."]}